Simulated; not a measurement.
{"formula": "RbSF5", "space_group": "Pnma", "property": "band gap", "method": {"name": "HSE06, without phonons or spin–orbit coupling, but for the values that name the coupling", "program": "dft"}, "structure": {"cell": {"a": 9.845, "b": 6.105, "c": 7.652}, "sites": [["Rb", "4c", 0.1581, 0.25, 0.1515], ["S", "4c", 0.0951, 0.25, 0.651], ["F", "4c", 0.2508, 0.25, 0.7138], ["F", "8d", 0.0746, 0.0447, 0.8123], ["F", "8d", 0.1469, 0.0508, 0.5029]], "relaxed_in": "r²SCAN", "starting_structure": "a measured one from the Crystallography Open Database"}, "values": {"band_gap_eV": 6.56, "gap_type": "direct", "valence_top_at": "Γ", "conduction_bottom_at": "Γ", "least_direct_gap_eV": 6.56, "band_gap_with_spin_orbit_eV": 6.56}, "ground_state": {"method": "r²SCAN", "program": "dft", "energy_above_hull_meV_per_atom": 0, "band_gap_eV": 5.38, "magnetic_order": "none"}, "notes_on_the_results": {"notes": ["Spin–orbit coupling doesn't change the gap in r²SCAN on this structure, and so is taken not to change HSE06's."], "on_the_method": {"known_error": "In our tests on 19 halides to which it gave over 6 eV, HSE06 was 2 eV narrower than the measured gap on average."}}, "run_times": {"this_property": ["HSE06 single point with band energies (28 atoms, 12 k-points, bands at 6 k-points): 24 s on 16 vCPUs (AMD EPYC).", "r²SCAN+SOC single point with band energies (28 atoms, 24 k-points, with a search for the band edges over many further k-points): 28 s on 16 vCPUs (AMD EPYC).", "Together these used 14 vCPU-minutes.", "Of these, the runs added for a study of the band edges with spin–orbit coupling (methods run: r²SCAN+SOC) used 7.5 vCPU-minutes.", "A calculation may also rest on runs that weren't added for it."]}}